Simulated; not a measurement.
{"material": "amorphous SiO₂/largely crystalline HfO₂ with an oxide layer of 75% Ga and 25% W", "family": "dipole layers between amorphous silica and largely crystalline hafnia", "design": {"dopant": "W", "codopant": "Ga", "share": 75}, "added_cations_1e14_per_cm2": {"Ga": 5.44, "W": 1.81}, "method": "Learned potentials made this structure. NEP89 quenched the two films, and PET-MAD relaxed them, and then, with every mass set to 25 u, melted the middle of the stack at 5000 K, held it at 3200 K for 4.5 ps, cooled it to 1400 K in 9 ps and then to 100 K, and relaxed it. r²SCAN at 500 eV (PAW, Γ point, dipole correction) then relaxed it for up to 12 steps, towards 0.12 eV/Å. Atoms tagged 0 stayed where the potentials put them, and those tagged 2 moved as one body. The undoped stacks' and crystalline oxides' values were calculated beforehand in the DFT code, with the same PAW files. A threshold shift is the vacuum step of a blank, which is the same stack with a layer of HfO₂, less this stack's.", "check_against_measurements": "This method missed its check: for six elements, differences between mean shifts were 0.32 V off, where 0.25 was allowed and predicting no change gives 0.44. That supports a large change's direction, and not its size. The other quantities are unchecked. No measured shift was compared for Ga. No measured shift was compared for W.", "limits": "There is no silicon channel, gate metal or fixed charge, and the layer was put at the interface by hand. The potentials have no explicit long-range electrostatics. PET-MAD's energies favour large dipoles more than r²SCAN's do, so it probably exaggerates differences between layers. The slab's free faces can set its gap. The melt's height is fixed by an assumed volume for each oxide, which the added thickness mostly repeats.", "note": "This is one small glass. Its step scatters from glass to glass by 0.6 to 1.2 V, depending on the layer, so only the mean of many is a prediction. A state's shares are as the DFT code divides it among the atoms, and another division would give other shares.", "zero_of_the_shifts": "The blank only adds HfO₂ to HfO₂, which should shift nothing, yet its vacuum step lies 0.26 ± 0.05 V from that of the stack with no layer, for an unknown cause. So the zero of these shifts is unsure by about that much, and those from the blank were mostly more negative than the measured ones.", "threshold_shift_of_all_cells_V": {"mean": 0.185, "standard_error": 0.071, "cells": 127, "mean_from_the_stack_with_no_layer": 0.453}, "r2SCAN": {"vacuum_step_hafnia_less_silica_eV": -2.259, "slab_gap_eV": 1.455, "highest_filled_state_shares": {"O": 0.94, "Si": 0.01, "Hf": 0.0, "W": 0.0, "Ga": 0.05}, "lowest_empty_state_shares": {"O": 0.37, "Si": 0.0, "Hf": 0.05, "W": 0.58, "Ga": 0.0}, "threshold_shift_V": 0.404, "largest_force_left_eV_per_angstrom": 0.073, "dopants": {"Ga": {"effective_coordination_number": 4.06, "oxygen_bond_angstrom": 1.862, "share_of_its_oxygens_on_Si": 0.45, "share_of_its_oxygens_on_Hf": 0.64}, "W": {"effective_coordination_number": 5.2, "oxygen_bond_angstrom": 1.891, "share_of_its_oxygens_on_Si": 0.17, "share_of_its_oxygens_on_Hf": 0.75}}, "Si_O_Si_bridges": 42, "oxygens_on_one_Si": 12, "O_O_bonds": 0}, "structure_from_the_learned_potentials": {"cell_angstrom": [10.5, 10.5, 29.0], "elements": "O O O O O O O O O O Si O O Si O Si O Si Si Si O O Si O Si Si O O O O O O O O O Si Si Si Si O O O O Si Si Si Si O O O O O O Si O Si Si Si O Si Si O O O Si O O O O O O O Hf O O Hf O O O Hf Hf O Hf O Hf Hf Hf Hf O Hf O O Hf O O O Hf Hf Hf O O O O O O O O O O O O Hf Hf O Hf Hf O O O Hf O O Hf O O O O O Hf O O O O O O Hf O O Hf O O O O Hf O O W O O O Ga O O O O O Ga O Ga O O O Ga Ga O W Ga", "tags": "00000010100110011001011100111000000101111111001101010010101110101011111111121122221111221121212211222221111222121122121111112121212212212211222211111111111111111111111", "positions_angstrom": [[5.554, 1.892, 6.189], [6.562, 4.452, 5.681], [10.26, 9.547, 7.626], [0.335, 1.472, 8.745], [4.855, 10.169, 7.554], [3.696, 0.195, 5.213], [9.685, 4.449, 12.235], [0.95, 10.071, 5.3], [0.507, 7.071, 10.35], [6.982, 8.707, 7.654], [5.445, 3.518, 6.483], [5.783, 7.914, 14.557], [4.651, 1.003, 11.355], [2.313, 3.588, 6.117], [0.058, 5.784, 7.892], [3.538, 7.235, 9.587], [0.429, 2.451, 13.794], [0.138, 5.9, 6.278], [1.889, 1.726, 8.349], [4.356, 7.378, 15.09], [4.656, 7.613, 8.459], [2.505, 6.049, 9.078], [1.64, 8.749, 14.092], [8.214, 4.207, 9.758], [2.177, 0.62, 5.673], [10.296, 10.442, 8.955], [2.964, 6.954, 18.301], [2.066, 0.586, 11.855], [9.5, 2.319, 10.927], [8.821, 9.131, 5.596], [3.919, 3.954, 6.025], [5.776, 3.847, 8.073], [0.394, 7.495, 5.928], [2.238, 0.575, 7.281], [6.264, 9.827, 5.413], [5.9, 10.482, 11.252], [7.304, 8.705, 6.041], [3.147, 1.5, 11.143], [0.879, 5.853, 9.313], [4.601, 7.971, 16.56], [8.835, 0.152, 9.627], [5.946, 5.283, 10.034], [2.663, 8.514, 10.028], [3.185, 4.059, 12.86], [7.601, 5.665, 6.123], [6.919, 4.729, 8.877], [8.784, 0.87, 11.105], [5.899, 9.455, 12.446], [7.612, 5.646, 7.746], [4.294, 6.958, 10.966], [9.173, 5.46, 5.677], [9.615, 0.226, 12.34], [2.057, 3.175, 7.664], [10.387, 9.056, 6.084], [0.538, 9.7, 10.156], [5.102, 0.3, 6.069], [5.392, 5.88, 11.431], [5.566, 8.991, 8.419], [0.392, 4.458, 9.994], [1.255, 8.457, 10.842], [9.522, 3.894, 10.678], [7.103, 7.134, 5.586], [6.609, 6.438, 12.269], [1.957, 2.213, 5.25], [0.197, 4.068, 13.437], [1.336, 4.87, 5.767], [5.842, 9.611, 9.867], [6.669, 4.196, 14.799], [2.906, 2.996, 11.71], [9.893, 4.318, 14.862], [2.91, 1.591, 9.553], [7.199, 0.965, 11.365], [4.772, 2.867, 18.385], [3.141, 1.541, 18.163], [4.738, 6.848, 20.173], [1.283, 7.184, 22.255], [4.439, 4.937, 12.366], [8.397, 6.79, 20.072], [8.283, 5.819, 23.731], [10.034, 4.519, 23.36], [4.786, 1.935, 22.258], [4.786, 5.816, 23.727], [10.05, 5.481, 19.631], [1.247, 9.658, 19.927], [3.115, 0.619, 16.197], [10.052, 2.21, 15.813], [6.532, 9.768, 23.357], [6.536, 4.523, 23.358], [10.269, 6.795, 18.152], [6.473, 0.295, 19.595], [6.532, 8.295, 21.965], [3.783, 3.382, 14.226], [1.282, 1.933, 22.259], [1.27, 6.891, 20.163], [1.282, 8.624, 23.78], [8.281, 0.566, 23.734], [4.695, 8.171, 18.537], [9.844, 0.126, 19.557], [10.031, 9.77, 23.358], [3.034, 3.045, 21.973], [10.034, 3.045, 21.972], [8.28, 8.625, 23.777], [4.787, 3.376, 23.784], [1.337, 8.559, 12.48], [8.31, 1.565, 20.115], [4.628, 9.587, 20.012], [4.728, 10.462, 15.493], [4.78, 0.566, 23.73], [10.034, 8.295, 21.968], [3.033, 8.296, 21.968], [1.329, 1.78, 19.952], [8.283, 7.183, 22.252], [3.046, 5.512, 19.702], [9.573, 0.496, 15.181], [4.782, 7.184, 22.253], [3.034, 4.519, 23.36], [1.296, 4.316, 19.98], [1.284, 5.815, 23.728], [2.776, 9.618, 17.766], [6.588, 5.668, 19.684], [8.109, 9.563, 19.478], [0.404, 8.355, 15.039], [1.265, 8.187, 18.504], [2.874, 4.01, 18.17], [8.284, 3.376, 23.784], [4.49, 2.463, 16.32], [10.031, 5.767, 21.772], [9.967, 1.646, 18.122], [8.284, 1.933, 22.259], [5.865, 9.804, 17.904], [1.283, 3.373, 23.787], [3.026, 0.518, 21.773], [10.112, 9.272, 18.0], [3.033, 5.768, 21.773], [10.029, 0.517, 21.774], [3.011, 0.236, 19.706], [4.783, 8.624, 23.781], [6.53, 0.518, 21.773], [8.451, 7.864, 17.882], [4.717, 1.648, 20.118], [1.28, 0.565, 23.732], [6.535, 5.768, 21.77], [6.536, 3.046, 21.97], [3.032, 9.771, 23.358], [6.495, 7.213, 18.418], [6.571, 1.94, 18.325], [1.341, 2.945, 18.439], [1.701, 4.705, 13.239], [1.448, 2.236, 16.581], [8.205, 4.364, 19.333], [9.219, 9.191, 14.88], [8.54, 8.291, 13.525], [4.256, 5.747, 15.176], [4.905, 4.408, 19.729], [7.881, 9.038, 16.285], [1.894, 10.392, 14.481], [6.87, 8.057, 13.024], [8.201, 6.301, 16.643], [8.301, 4.793, 15.766], [0.061, 4.09, 17.933], [8.405, 3.127, 16.62], [2.993, 7.908, 14.429], [0.712, 0.792, 12.992], [8.294, 2.696, 18.478], [5.548, 4.509, 17.216], [5.043, 4.099, 15.499], [6.044, 9.302, 16.039]]}, "structure_after_r2SCAN": {"cell_angstrom": [10.5, 10.5, 29.0], "elements": "O O O O O O O O O O Si O O Si O Si O Si Si Si O O Si O Si Si O O O O O O O O O Si Si Si Si O O O O Si Si Si Si O O O O O O Si O Si Si Si O Si Si O O O Si O O O O O O O Hf O O Hf O O O Hf Hf O Hf O Hf Hf Hf Hf O Hf O O Hf O O O Hf Hf Hf O O O O O O O O O O O O Hf Hf O Hf Hf O O O Hf O O Hf O O O O O Hf O O O O O O Hf O O Hf O O O O Hf O O W O O O Ga O O O O O Ga O Ga O O O Ga Ga O W Ga", "tags": "00000010100110011001011100111000000101111111001101010010101110101011111111121122221111221121212211222221111222121122121111112121212212212211222211111111111111111111111", "positions_angstrom": [[5.554, 1.892, 6.189], [6.562, 4.452, 5.681], [10.26, 9.547, 7.626], [0.335, 1.472, 8.745], [4.855, 10.169, 7.554], [3.696, 0.195, 5.213], [9.608, 4.394, 12.21], [0.95, 10.071, 5.3], [0.452, 7.04, 10.295], [6.982, 8.707, 7.654], [5.445, 3.518, 6.483], [5.592, 7.75, 14.453], [4.638, 1.003, 11.383], [2.313, 3.588, 6.117], [0.058, 5.784, 7.892], [3.534, 7.212, 9.578], [0.312, 2.316, 13.735], [0.138, 5.9, 6.278], [1.889, 1.726, 8.349], [4.184, 7.156, 14.97], [4.656, 7.613, 8.459], [2.503, 6.012, 9.095], [1.482, 8.565, 14.039], [8.203, 4.164, 9.737], [2.177, 0.62, 5.673], [10.296, 10.442, 8.955], [2.716, 6.626, 18.181], [2.108, 0.487, 11.896], [9.498, 2.271, 10.917], [8.821, 9.131, 5.596], [3.919, 3.954, 6.025], [5.776, 3.847, 8.073], [0.394, 7.495, 5.928], [2.238, 0.575, 7.281], [6.264, 9.827, 5.413], [5.875, 10.466, 11.26], [7.304, 8.705, 6.041], [3.122, 1.436, 11.126], [0.874, 5.811, 9.299], [4.383, 7.706, 16.456], [8.819, 0.132, 9.6], [5.931, 5.239, 10.043], [2.633, 8.466, 10.037], [3.053, 3.958, 12.796], [7.601, 5.665, 6.123], [6.919, 4.729, 8.877], [8.747, 0.836, 11.073], [5.889, 9.433, 12.458], [7.612, 5.646, 7.746], [4.294, 6.935, 10.96], [9.173, 5.46, 5.677], [9.556, 0.142, 12.295], [2.057, 3.175, 7.664], [10.387, 9.056, 6.084], [0.538, 9.698, 10.152], [5.102, 0.3, 6.069], [5.315, 5.786, 11.425], [5.566, 8.991, 8.419], [0.384, 4.419, 9.992], [1.202, 8.406, 10.795], [9.504, 3.848, 10.649], [7.103, 7.134, 5.586], [6.514, 6.282, 12.326], [1.957, 2.213, 5.25], [0.08, 3.945, 13.415], [1.336, 4.87, 5.767], [5.825, 9.594, 9.881], [6.461, 3.925, 14.715], [2.756, 2.936, 11.62], [9.723, 4.148, 14.818], [2.909, 1.502, 9.54], [7.17, 0.955, 11.35], [4.534, 2.541, 18.304], [2.886, 1.242, 18.098], [4.468, 6.478, 20.046], [1.018, 6.774, 22.136], [4.282, 4.868, 12.308], [8.132, 6.408, 19.981], [8.018, 5.408, 23.612], [9.768, 4.108, 23.241], [4.521, 1.524, 22.14], [4.521, 5.405, 23.609], [9.776, 5.146, 19.502], [1.002, 9.274, 19.829], [2.901, 0.382, 16.111], [9.877, 2.03, 15.703], [6.266, 9.357, 23.238], [6.271, 4.112, 23.239], [9.988, 6.496, 18.05], [6.239, -0.045, 19.484], [6.267, 7.885, 21.847], [3.653, 3.178, 14.107], [1.017, 1.523, 22.141], [1.012, 6.506, 20.029], [1.017, 8.214, 23.662], [8.016, 0.155, 23.616], [4.45, 7.838, 18.426], [9.623, -0.206, 19.434], [9.766, 9.359, 23.24], [2.769, 2.634, 21.855], [9.768, 2.635, 21.853], [8.015, 8.214, 23.659], [4.522, 2.965, 23.666], [1.189, 8.471, 12.434], [8.055, 1.208, 19.996], [4.378, 9.222, 19.916], [4.526, 10.236, 15.453], [4.515, 0.155, 23.611], [9.768, 7.884, 21.849], [2.768, 7.886, 21.849], [1.056, 1.395, 19.851], [8.018, 6.773, 22.134], [2.789, 5.176, 19.58], [9.429, 0.3, 15.144], [4.517, 6.773, 22.135], [2.769, 4.108, 23.242], [1.027, 3.933, 19.894], [1.019, 5.404, 23.61], [2.547, 9.307, 17.681], [6.324, 5.31, 19.544], [7.885, 9.222, 19.371], [0.273, 8.158, 15.017], [1.016, 7.855, 18.372], [2.631, 3.69, 18.087], [8.019, 2.966, 23.666], [4.227, 2.223, 16.235], [9.766, 5.356, 21.654], [9.743, 1.364, 18.039], [8.018, 1.522, 22.141], [5.643, 9.486, 17.816], [1.018, 2.962, 23.669], [2.761, 0.107, 21.655], [9.885, 8.984, 17.873], [2.768, 5.358, 21.655], [9.764, 0.106, 21.656], [2.769, -0.132, 19.583], [4.518, 8.213, 23.662], [6.265, 0.107, 21.655], [8.191, 7.582, 17.763], [4.478, 1.274, 20.006], [1.015, 0.154, 23.614], [6.27, 5.357, 21.652], [6.271, 2.636, 21.852], [2.767, 9.36, 23.24], [6.257, 6.915, 18.352], [6.328, 1.61, 18.21], [1.092, 2.628, 18.372], [1.586, 4.59, 13.254], [1.244, 1.981, 16.502], [7.946, 4.014, 19.204], [9.088, 9.013, 14.835], [8.444, 8.157, 13.444], [4.116, 5.522, 15.096], [4.647, 4.046, 19.66], [7.683, 8.804, 16.192], [1.732, 10.2, 14.445], [6.762, 7.946, 12.965], [7.907, 6.037, 16.533], [8.08, 4.53, 15.667], [-0.179, 3.784, 17.821], [8.18, 2.856, 16.501], [2.82, 7.682, 14.315], [0.666, 0.663, 12.908], [8.048, 2.36, 18.339], [5.351, 4.224, 17.177], [4.845, 3.856, 15.435], [5.844, 9.07, 15.943]]}, "run_times": ["melt and quench of 2 cells with the learned potential PET-MAD, 64 runs (167 atoms): 2,090 to 6,713 s each on 4 vCPUs (AMD EPYC, Intel Xeon).", "r²SCAN relaxation, 127 runs (167 atoms): 114 to 1,337 s each on 16 vCPUs (AMD EPYC, Intel Xeon).", "HSE06 single point, 4 runs (167 atoms): 432 to 1,443 s each on 16 vCPUs (AMD EPYC, Intel Xeon)."]}